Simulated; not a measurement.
{"formula": "Na2Cr3NbSe8", "space_group": "P2/m", "property": "effective masses", "method": {"name": "r²SCAN without spin–orbit coupling or phonons, as the bare bands' conductivity masses, averaged over each edge's carriers at 300 K", "program": "The DFT code and BoltzTraP2 26.3.1", "known_error": "We have no test on magnets, whose masses depend strongly on the functional."}, "notes": ["A carrier's mass is the harmonic mean over directions.", "The distance to the next band is the least at one k-point, among the states within 0.1 eV of the edge.", "The moments are held in their order, which a real crystal may have lost at 300 K. Another order, even of nearly the same energy, can halve or double a heavy mass.", "Values are capped at 50 mₑ. A heavier mass is only rough, and the interpolation's noise can make it far too light.", "The remaining notes are on the crystal's structure and ground state.", "r²SCAN can choose the wrong magnetic order, or give one to a crystal that really has none."], "caution": "Some of these results are doubtful; see the notes after them.", "structure": {"cell": {"a": 6.301, "b": 7.29, "c": 7.136, "beta": 91.07}, "sites": [["Na", "2i", 0, 0.2397, 0], ["Cr", "1g", 0.5, 0, 0.5], ["Cr", "2k", 0, 0.2527, 0.5], ["Nb", "1h", 0.5, 0.5, 0.5], ["Se", "2m", 0.1617, 0, 0.3057], ["Se", "2n", 0.1607, 0.5, 0.2891], ["Se", "4o", 0.3365, 0.2466, 0.7059]], "relaxed_in": "r²SCAN", "starting_structure": "a calculated one, made by putting other elements into a structure from the Materials Project or the Crystallography Open Database and relaxing it with the learned potential PET-OMat"}, "values": {"electron_mass_mₑ": 0.71, "electron_masses_by_direction_mₑ": {"along b": 0.24, "along a": 8.3, "along c": "over 50"}, "electron_density_of_states_mass_mₑ": 3.2, "effective_density_of_conduction_states_at_300_K_per_cm3": 1.4e+20, "distance_to_the_next_conduction_band_of_its_spin_eV": 0.05, "hole_mass_mₑ": 0.48, "hole_masses_by_direction_mₑ": {"along a": 0.28, "along b": 0.38, "along c": 29}, "hole_density_of_states_mass_mₑ": 1.5, "effective_density_of_valence_states_at_300_K_per_cm3": 4.5e+19, "distance_to_the_next_valence_band_of_its_spin_eV": 0.0}, "ground_state": {"method": "r²SCAN", "program": "dft", "energy_above_hull_meV_per_atom": 11, "magnetic_order": "antiferromagnetic"}, "notes_on_the_results": {"notes": ["Electrons: 0.24 mₑ along b, 8.34 along a and 56 along c, with a harmonic mean of 0.71. Their density-of-states mass, with all bands and valleys, is 3.22 mₑ. At the edge's own wavevector, the next band of its spin lies 0.24 eV higher. Among the states within 0.1 eV of the edge, that vertical distance falls to about 0.05 eV.", "The gap of these bands, 0.33 eV, is well under HSE06's, 0.62, but HSE06 can overstate the gaps of such compounds, so either may be the nearer.", "The real crystal may be a metal, without these band edges.", "The magnetic cell is twice as large as the crystal's primitive cell. That folds the bands, so the next band can be the same one, brought from another wavevector.", "The remaining notes are on the crystal's structure and ground state.", "Without a U, the gap in r²SCAN of a compound with moments on an open d shell can be several times too narrow."]}, "run_times": {"this_property": ["r²SCAN single point with band energies, 7 runs (28 atoms, 63 k-points, spin-polarised): from 42 s (bands at 1 k-point) to 8.8 min (bands at 320 k-points) on 16 vCPUs (Intel Xeon), summing to 35 min.", "BoltzTraP2, band interpolation and Boltzmann transport (28 atoms, 16 bands, 699 irreducible k-points): 14 s on 4 vCPUs (Intel Xeon).", "Together these used 9.4 vCPU-hours."]}}